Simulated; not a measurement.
{"material": "amorphous SiO₂/largely crystalline HfO₂ with an oxide layer of 50% Mg and 50% Th", "family": "dipole layers between amorphous silica and largely crystalline hafnia", "design": {"dopant": "Th", "codopant": "Mg", "share": 50}, "added_cations_1e14_per_cm2": {"Mg": 3.63, "Th": 3.63}, "method": "Learned potentials made this structure. NEP89 quenched the two films, and PET-MAD relaxed them, and then, with every mass set to 25 u, melted the middle of the stack at 5000 K, held it at 3200 K for 4.5 ps, cooled it to 1400 K in 9 ps and then to 100 K, and relaxed it. r²SCAN at 500 eV (PAW, Γ point, dipole correction) then relaxed it for up to 12 steps, towards 0.12 eV/Å. Atoms tagged 0 stayed where the potentials put them, and those tagged 2 moved as one body. The undoped stacks' and crystalline oxides' values were calculated beforehand in the DFT code, with the same PAW files. A threshold shift is the vacuum step of a blank, which is the same stack with a layer of HfO₂, less this stack's.", "check_against_measurements": "This method missed its check: for six elements, differences between mean shifts were 0.32 V off, where 0.25 was allowed and predicting no change gives 0.44. That supports a large change's direction, and not its size. The other quantities are unchecked. No measured shift was compared for Th.", "limits": "There is no silicon channel, gate metal or fixed charge, and the layer was put at the interface by hand. The potentials have no explicit long-range electrostatics. PET-MAD's energies favour large dipoles more than r²SCAN's do, so it probably exaggerates differences between layers. The slab's free faces can set its gap. The melt's height is fixed by an assumed volume for each oxide, which the added thickness mostly repeats.", "note": "This is one small glass. Its step scatters from glass to glass by 0.6 to 1.2 V, depending on the layer, so only the mean of many is a prediction. A state's shares are as the DFT code divides it among the atoms, and another division would give other shares.", "zero_of_the_shifts": "The blank only adds HfO₂ to HfO₂, which should shift nothing, yet its vacuum step lies 0.26 ± 0.05 V from that of the stack with no layer, for an unknown cause. So the zero of these shifts is unsure by about that much, and those from the blank were mostly more negative than the measured ones.", "threshold_shift_of_all_cells_V": {"mean": -0.279, "standard_error": 0.066, "cells": 128, "mean_from_the_stack_with_no_layer": -0.014}, "r2SCAN": {"vacuum_step_hafnia_less_silica_eV": -1.057, "slab_gap_eV": 4.097, "highest_filled_state_shares": {"Si": 0.03, "O": 0.94, "Hf": 0.01, "Th": 0.01, "Mg": 0.01}, "lowest_empty_state_shares": {"Si": 0.0, "O": 0.39, "Hf": 0.61, "Th": 0.0, "Mg": 0.0}, "threshold_shift_V": -0.423, "largest_force_left_eV_per_angstrom": 0.079, "dopants": {"Mg": {"effective_coordination_number": 4.15, "oxygen_bond_angstrom": 2.042, "share_of_its_oxygens_on_Si": 0.44, "share_of_its_oxygens_on_Hf": 0.56}, "Th": {"effective_coordination_number": 4.83, "oxygen_bond_angstrom": 2.301, "share_of_its_oxygens_on_Si": 0.68, "share_of_its_oxygens_on_Hf": 0.37}}, "Si_O_Si_bridges": 38, "oxygens_on_one_Si": 20, "O_O_bonds": 0}, "structure_from_the_learned_potentials": {"cell_angstrom": [10.5, 10.5, 29.0], "elements": "Si O Si O O O O O O Si O O Si O O O Si O O O Si O O O Si O O O O O Si O Si Si Si Si Si Si O O O O O Si Si O O O Si O O Si O Si Si O O Si O Si O O O O Si O O O O O Si O O Hf O O O O O O O O Hf Hf O Hf O O Hf O O O O O O O O O Hf Hf Hf Hf Hf Hf Hf O Hf O O O O O Hf Hf Hf Hf O O O Hf O O O Hf O O O Hf O O O O O Hf Hf O O O O Hf O Hf O O Th Mg Th Mg Mg O O O O Mg Th O Th O O O O O O O", "tags": "00101001100001000111111100000101000011100011011011010110011001000110111021122122111211212121211222121211122111121121221122221122221212211212122111111111111111111111", "positions_angstrom": [[4.132, 8.754, 5.923], [2.688, 8.373, 5.221], [10.001, 0.407, 13.252], [7.721, 10.191, 6.284], [9.124, 3.684, 15.542], [3.812, 10.216, 6.531], [1.936, 1.716, 6.042], [4.019, 3.17, 10.106], [0.737, 10.491, 14.233], [5.612, 3.394, 6.635], [0.353, 2.418, 8.131], [10.269, 0.332, 6.638], [8.254, 7.881, 8.459], [9.349, 2.641, 10.31], [8.756, 3.938, 7.894], [3.432, 5.638, 8.341], [9.342, 2.672, 8.725], [3.0, 0.99, 11.119], [5.599, 7.385, 11.492], [6.511, 2.726, 10.73], [4.006, 7.715, 11.364], [5.9, 5.253, 10.074], [7.361, 3.679, 13.644], [1.396, 6.405, 9.994], [0.407, 1.832, 6.593], [3.043, 1.366, 8.311], [9.001, 9.326, 8.441], [4.945, 4.82, 6.212], [0.233, 7.231, 5.543], [0.475, 5.123, 12.051], [9.237, 6.753, 5.981], [3.555, 7.863, 9.801], [8.638, 3.799, 6.267], [2.546, 6.866, 8.966], [3.883, 5.871, 6.786], [1.753, 7.31, 6.069], [1.343, 6.434, 11.656], [7.511, 3.562, 15.244], [5.142, 0.803, 9.678], [9.83, 2.774, 5.766], [2.514, 5.866, 5.891], [5.71, 3.415, 8.239], [3.363, 4.991, 15.884], [1.804, 5.034, 15.352], [7.04, 8.724, 6.065], [9.417, 0.499, 16.203], [7.492, 0.156, 10.794], [8.46, 1.379, 8.247], [5.543, 3.709, 9.816], [8.68, 10.059, 13.911], [4.424, 7.41, 6.811], [8.965, 9.603, 15.496], [5.634, 8.903, 5.261], [6.777, 6.42, 10.842], [6.253, 1.076, 10.851], [9.16, 6.843, 7.604], [8.917, 5.226, 5.554], [3.719, 1.594, 9.765], [7.74, 7.336, 9.864], [3.354, 1.25, 6.743], [6.888, 8.104, 7.587], [0.774, 7.792, 12.3], [7.098, 3.296, 5.97], [4.581, 2.198, 6.231], [8.854, 0.055, 7.397], [5.431, 0.702, 12.26], [3.607, 0.619, 13.927], [1.863, 7.658, 7.688], [9.991, 8.341, 15.596], [3.702, 9.14, 12.207], [3.825, 0.301, 12.349], [8.114, 7.74, 5.318], [9.194, 1.51, 23.724], [6.577, 1.594, 17.759], [8.261, 6.554, 17.885], [6.385, 1.507, 23.774], [9.195, 5.012, 23.722], [5.307, 1.449, 19.45], [1.455, 3.258, 21.963], [3.95, 8.508, 23.725], [5.56, 6.785, 17.768], [2.857, 4.988, 20.141], [1.813, 8.568, 18.228], [10.489, 10.257, 23.351], [7.558, 10.378, 18.292], [4.152, 3.268, 19.579], [3.945, 1.515, 23.72], [7.759, 3.226, 18.16], [7.822, 1.509, 22.252], [2.967, 6.679, 18.194], [3.986, 6.758, 21.766], [4.66, 8.326, 15.032], [9.201, 8.51, 23.725], [9.805, 2.001, 13.62], [0.314, 9.947, 18.574], [3.942, 5.012, 23.726], [6.384, 5.008, 23.776], [3.98, 3.265, 21.766], [6.721, 5.057, 18.016], [5.239, 6.759, 23.351], [10.453, 2.163, 15.729], [2.574, 5.01, 22.25], [9.269, 3.134, 19.557], [9.266, 6.588, 19.68], [4.39, 6.828, 19.61], [6.705, 3.259, 21.962], [10.492, 6.759, 23.347], [10.343, 0.115, 11.754], [6.762, 4.773, 16.044], [7.999, 1.568, 20.168], [0.026, 4.831, 19.667], [9.231, 3.258, 21.768], [1.601, 5.13, 18.51], [1.409, 1.34, 18.584], [7.822, 5.009, 22.251], [4.247, 10.259, 19.734], [9.234, 10.257, 21.767], [1.136, 5.009, 23.773], [0.362, 7.098, 18.516], [9.09, 10.396, 19.635], [1.135, 1.508, 23.779], [6.391, 8.51, 23.777], [6.708, 10.258, 21.959], [5.234, 3.259, 23.349], [5.041, 0.643, 16.598], [2.576, 3.278, 18.192], [6.71, 6.76, 21.965], [5.242, 10.257, 23.35], [1.458, 10.259, 21.963], [3.985, 10.256, 21.768], [1.794, 1.398, 16.512], [9.235, 6.76, 21.765], [5.346, 4.988, 19.636], [2.577, 8.51, 22.251], [2.571, 1.509, 22.252], [2.908, 10.311, 18.281], [8.013, 5.016, 20.052], [1.461, 6.761, 21.957], [8.395, 8.448, 20.022], [10.485, 3.258, 23.351], [2.814, 1.568, 20.146], [7.827, 8.509, 22.252], [1.142, 8.507, 23.774], [2.85, 8.454, 20.1], [5.778, 10.038, 14.76], [9.88, 6.714, 16.638], [9.101, 3.953, 12.34], [4.061, 6.91, 16.344], [6.937, 8.411, 18.022], [6.856, 2.118, 15.726], [10.431, 2.661, 17.81], [0.792, 5.307, 16.635], [2.286, 8.262, 16.353], [9.237, 0.458, 10.353], [1.734, 8.507, 14.189], [5.118, 3.262, 17.695], [3.597, 2.518, 15.999], [3.015, 6.592, 12.023], [1.573, 3.461, 14.949], [7.473, 9.09, 16.009], [10.479, 1.508, 20.009], [5.413, 8.65, 19.485], [7.821, 5.689, 11.798], [1.53, 6.255, 14.387]]}, "structure_after_r2SCAN": {"cell_angstrom": [10.5, 10.5, 29.0], "elements": "Si O Si O O O O O O Si O O Si O O O Si O O O Si O O O Si O O O O O Si O Si Si Si Si Si Si O O O O O Si Si O O O Si O O Si O Si Si O O Si O Si O O O O Si O O O O O Si O O Hf O O O O O O O O Hf Hf O Hf O O Hf O O O O O O O O O Hf Hf Hf Hf Hf Hf Hf O Hf O O O O O Hf Hf Hf Hf O O O Hf O O O Hf O O O Hf O O O O O Hf Hf O O O O Hf O Hf O O Th Mg Th Mg Mg O O O O Mg Th O Th O O O O O O O", "tags": "00101001100001000111111100000101000011100011011011010110011001000110111021122122111211212121211222121211122111121121221122221122221212211212122111111111111111111111", "positions_angstrom": [[4.132, 8.754, 5.923], [2.688, 8.373, 5.221], [10.103, 0.079, 13.05], [7.721, 10.191, 6.284], [9.232, 3.379, 15.226], [3.812, 10.216, 6.531], [1.936, 1.716, 6.042], [4.062, 3.104, 10.141], [0.843, 10.25, 14.063], [5.612, 3.394, 6.635], [0.353, 2.418, 8.131], [10.269, 0.332, 6.638], [8.254, 7.881, 8.459], [9.376, 2.576, 10.307], [8.756, 3.938, 7.894], [3.432, 5.638, 8.341], [9.342, 2.672, 8.725], [3.027, 0.894, 11.09], [5.664, 7.301, 11.492], [6.565, 2.627, 10.658], [4.073, 7.622, 11.322], [5.956, 5.178, 10.107], [7.352, 3.308, 13.459], [1.408, 6.359, 9.97], [0.407, 1.832, 6.593], [3.043, 1.366, 8.311], [9.001, 9.326, 8.441], [4.945, 4.82, 6.212], [0.233, 7.231, 5.543], [0.604, 4.905, 11.964], [9.237, 6.753, 5.981], [3.593, 7.836, 9.782], [8.638, 3.799, 6.267], [2.546, 6.866, 8.966], [3.883, 5.871, 6.786], [1.753, 7.31, 6.069], [1.394, 6.27, 11.624], [7.599, 3.181, 15.048], [5.155, 0.74, 9.61], [9.83, 2.774, 5.766], [2.514, 5.866, 5.891], [5.71, 3.415, 8.239], [3.457, 4.632, 15.718], [1.905, 4.701, 15.173], [7.04, 8.724, 6.065], [9.509, 0.154, 16.033], [7.519, 0.058, 10.706], [8.46, 1.379, 8.247], [5.58, 3.647, 9.824], [8.811, 9.702, 13.722], [4.424, 7.41, 6.811], [9.069, 9.261, 15.31], [5.634, 8.903, 5.261], [6.863, 6.329, 10.862], [6.289, 0.991, 10.767], [9.16, 6.843, 7.604], [8.917, 5.226, 5.554], [3.744, 1.543, 9.755], [7.768, 7.273, 9.853], [3.354, 1.25, 6.743], [6.888, 8.104, 7.587], [0.789, 7.591, 12.309], [7.098, 3.296, 5.97], [4.581, 2.198, 6.231], [8.854, 0.055, 7.397], [5.473, 0.603, 12.166], [3.702, 0.502, 13.874], [1.863, 7.658, 7.688], [10.114, 8.023, 15.46], [3.783, 9.043, 12.169], [3.879, 0.203, 12.292], [8.114, 7.74, 5.318], [9.307, 1.106, 23.536], [6.692, 1.208, 17.583], [8.349, 6.162, 17.689], [6.498, 1.104, 23.586], [9.308, 4.609, 23.533], [5.395, 1.05, 19.253], [1.568, 2.855, 21.774], [4.064, 8.105, 23.537], [5.644, 6.392, 17.575], [2.943, 4.577, 19.962], [1.892, 8.173, 18.099], [10.602, 9.853, 23.162], [7.658, 9.972, 18.096], [4.25, 2.875, 19.396], [4.059, 1.111, 23.532], [7.871, 2.843, 17.963], [7.936, 1.106, 22.063], [3.048, 6.265, 18.043], [4.1, 6.354, 21.577], [4.662, 8.026, 14.833], [9.314, 8.107, 23.536], [9.856, 1.667, 13.412], [0.399, 9.556, 18.398], [4.056, 4.609, 23.537], [6.497, 4.604, 23.587], [4.093, 2.862, 21.577], [6.79, 4.651, 17.828], [5.352, 6.355, 23.162], [10.563, 1.795, 15.496], [2.687, 4.607, 22.061], [9.368, 2.75, 19.354], [9.341, 6.184, 19.488], [4.482, 6.429, 19.425], [6.818, 2.856, 21.773], [10.605, 6.356, 23.158], [10.423, -0.195, 11.543], [6.853, 4.373, 15.864], [8.092, 1.173, 19.97], [0.109, 4.444, 19.496], [9.344, 2.854, 21.579], [1.683, 4.715, 18.336], [1.494, 0.953, 18.384], [7.935, 4.606, 22.062], [4.33, 9.874, 19.538], [9.347, 9.854, 21.578], [1.249, 4.606, 23.584], [0.445, 6.712, 18.361], [9.177, 9.995, 19.443], [1.248, 1.104, 23.59], [6.505, 8.107, 23.588], [6.822, 9.855, 21.77], [5.348, 2.856, 23.16], [5.168, 0.29, 16.404], [2.684, 2.882, 18.013], [6.823, 6.357, 21.776], [5.355, 9.854, 23.161], [1.572, 9.856, 21.774], [4.098, 9.852, 21.58], [1.877, 1.048, 16.314], [9.348, 6.357, 21.576], [5.435, 4.6, 19.461], [2.691, 8.107, 22.063], [2.684, 1.106, 22.063], [2.989, 9.927, 18.091], [8.096, 4.616, 19.866], [1.574, 6.357, 21.768], [8.481, 8.051, 19.846], [10.598, 2.854, 23.163], [2.903, 1.169, 19.956], [7.94, 8.106, 22.064], [1.255, 8.104, 23.586], [2.944, 8.064, 19.927], [5.874, 9.689, 14.583], [9.981, 6.365, 16.465], [9.187, 3.792, 12.363], [4.134, 6.558, 16.172], [7.028, 8.011, 17.822], [7.037, 1.722, 15.562], [10.536, 2.325, 17.606], [0.893, 4.95, 16.459], [2.393, 7.87, 16.252], [9.263, 0.394, 10.27], [1.884, 8.232, 14.115], [5.248, 2.892, 17.527], [3.69, 2.176, 15.815], [3.077, 6.502, 11.969], [1.653, 3.137, 14.742], [7.564, 8.732, 15.788], [10.568, 1.124, 19.801], [5.486, 8.264, 19.276], [7.903, 5.595, 11.817], [1.67, 5.96, 14.248]]}, "run_times": ["melt and quench of 2 cells with the learned potential PET-MAD, 64 runs (164 atoms): 2,047 to 6,307 s each on 4 vCPUs (AMD EPYC, Intel Xeon).", "r²SCAN relaxation, 128 runs (164 atoms): 174 to 1,179 s each on 16 vCPUs (AMD EPYC, Intel Xeon).", "HSE06 single point, 4 runs (164 atoms): 700 to 747 s each on 16 vCPUs (AMD EPYC)."]}